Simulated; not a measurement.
{"material": "Hf₂Cu on N-terminated diamond(110)", "family": "contacts to diamond", "design": {"semiconductor": "diamond", "face": "(110)", "contact": "Hf2Cu", "termination": "N"}, "name": "Hf₂Cu on N-terminated diamond(110)", "semiconductor": "diamond", "semiconductor_face": "(110)", "contact": "Hf2Cu", "contact_structure": "relaxed from COD 1524980", "contact_space_group": "I4/mmm", "spin": "none, so any magnetic order is left out", "terminating_element": "N", "segregated_element": null, "method": "Periodic cells of alternating semiconductor and contact, each with two interfaces and its own orientation of the contact, which takes the strain. The learned potential PET-MAD chose each cell's endings and arrangement. Our DFT code then relaxed all but the semiconductor's middle in r²SCAN (PAW, 480 eV). A barrier joins r²SCAN's Fermi level to the bulk's HSE06 band edges through the electrostatic potential in that middle, with spin–orbit coupling in the valence edge. It and the interface energy are means of the cell's two interfaces. The interface energy is against the bulk semiconductor and the strained contact, whose strain energy is the learned potential's, at the chemical potentials given, which are in the middle of any range that is left free, and against the pure element for any added atoms. That with no reservoir has each cell at the potentials that favour it least, of those that the two crystals allow. A relaxation has settled once its forces are under 0.12 eV/Å and the next step promises under 0.03 eV, or once they are under 0.35 eV/Å and two steps have gained under 0.03 eV.", "check_against_measurements": {"summary": "This method failed its comparison with measurements on such contacts. Against published hole barriers of 38 contacts on bare or terminated diamond, it was 0.62 eV off (root mean square), and 0.31 eV too high on average. The difference between two contacts or terminations was 0.66 eV off, which ties with the 0.67 eV of predicting none. Compounds and interface energies are unchecked. That comparison came before terminated faces were made to keep their order, and a rerun of most of those cases was no better. The calculated gap is 5.30 eV, against a measured 5.47 (as quoted by Baumann and Nemanich, Journal of Applied Physics 83, 2072, 1998). So these values are this method's, and aren't known to be a real contact's.", "properties": {}}, "notes": ["with one cell, the barrier is that of the arrangement found, and another search could give a different one", "every interface is clean and at 0 K; the search lets the outer 3 to 4 Å of each crystal mix, which for a reactive metal can take up most or all of the contact, as that may be only 11 Å thick", "the search is short and can miss the lowest arrangement, and the barriers have no image lowering or band bending", "the k-mesh is shifted to leave out the zone's centre, so states at a band's very edge aren't sampled; a negative barrier means that the Fermi level lies in the band, and its size is rough", "VASP supplied the band edges' small steps from the k-mesh to the true extrema, and the spin–orbit shift", "each face has one terminating atom for each of its outer atoms, and the search favoured arrangements that keep that layer on it under the contact"], "electron_barrier_eV": 2.47, "hole_barrier_eV": 2.83, "hse06_band_gap_eV": 5.3, "interface_energy_J_per_m2": 3.87, "interface_energy_with_no_reservoir_J_per_m2": 3.87, "values_are": "means over the cells", "cells_without_a_result": 0, "barrier_standard_error_eV": 0.17, "barrier_standard_error_is": "from the 0.17 eV by which such a contact's cells usually scatter", "chemical_potentials_against_the_elements_eV": {"C": 0.0, "Hf": -0.12, "Cu": -0.23}, "cells": [{"contact_face": "(001)", "contact_strains_percent": [7.0, 0.8], "area_angstrom2": 53.8, "formula": "C168Cu15Hf30N24", "electron_barrier_eV": 2.47, "hole_barrier_eV": 2.83, "interface_energy_J_per_m2": 3.87, "rough_electron_barriers_at_the_semiconductors_upper_and_lower_faces_from_the_field_in_its_middle_eV": [2.41, 2.53], "k_mesh": [4, 4, 1], "largest_force_eV_per_angstrom": 0.33, "relaxation_settled": true, "thickest_mixed_layer_angstrom": 0.0, "contact_atoms": 45, "contact_atoms_over_3.6_angstrom_from_the_semiconductors": 35, "structure_from_the_learned_potential": {"lattice_angstrom": [[0.0, 7.121, 0.0], [-7.553, 0.0, 0.0], [1.645, -0.231, 36.021]], "species": ["Hf", "Hf", "Hf", "Hf", "Hf", "Cu", "Cu", "Cu", "Cu", "Cu", "Hf", "Hf", "Hf", "Hf", "Hf", "N", "N", "N", "N", "N", "N", "N", "N", "N", "N", "N", "N", "C", "C", "C", "C", "C", "C", "C", "C", "C", "C", "C", "C", "C", "C", "C", "C", "C", "C", "C", "C", "C", "C", "C", "C", "C", "C", "C", "C", "C", "C", "C", "C", "C", "C", "C", "C", "C", "C", "C", "C", "C", "C", "C", "C", "C", "C", "C", "C", "C", "C", "C", "C", "C", "C", "C", "C", "C", "C", "C", "C", "C", "C", "C", "C", "C", "C", "C", "C", "C", "C", "C", "C", "C", "C", "C", "C", "C", "C", "C", "C", "C", "C", "C", "C", "C", "C", "C", "C", "C", "C", "C", "C", "C", "C", "C", "C", "C", "C", "C", "C", "C", "C", "C", "C", "C", "C", "C", "C", "C", "C", "C", "C", "C", "C", "C", "C", "C", "C", "C", "C", "C", "C", "C", "C", "C", "C", "C", "C", "C", "C", "C", "C", "C", "C", "C", "C", "C", "C", "C", "C", "C", "C", "C", "C", "C", "C", "C", "C", "C", "C", "C", "C", "C", "C", "C", "C", "C", "C", "C", "C", "C", "C", "C", "C", "C", "C", "C", "C", "N", "N", "N", "N", "N", "N", "N", "N", "N", "N", "N", "N", "Hf", "Hf", "Hf", "Hf", "Hf", "Cu", "Cu", "Cu", "Cu", "Cu", "Hf", "Hf", "Hf", "Hf", "Hf", "Hf", "Hf", "Hf", "Hf", "Hf", "Cu", "Cu", "Cu", "Cu", "Cu", "Hf", "Hf", "Hf", "Hf", "Hf"], "cartesian_positions_angstrom": [[-2.634, 5.401, -15.635], [-1.167, 2.524, -15.638], [-7.177, 6.78, -15.601], [-5.681, 3.952, -15.575], [-4.158, 1.13, -15.576], [-4.793, 6.057, -14.019], [-6.598, 1.826, -14.016], [-0.522, 4.636, -13.979], [-3.298, 3.308, -13.977], [-1.812, 0.383, -13.959], [-5.675, 3.942, -12.366], [-4.376, 1.229, -12.373], [-6.972, 6.67, -12.345], [-2.694, 5.465, -12.294], [-1.128, 2.488, -12.294], [-5.854, 1.088, -10.777], [-5.493, 6.91, -10.772], [-7.205, 3.399, -10.772], [-4.131, 4.606, -10.747], [-6.8, 4.709, -10.737], [-4.559, 3.319, -10.707], [-2.912, 6.878, -10.64], [-0.892, 1.117, -10.632], [-3.267, 1.019, -10.627], [-0.508, 6.99, -10.611], [-1.743, 4.64, -10.601], [-2.036, 3.372, -10.603], [-6.109, 1.791, -9.48], [-5.223, 6.222, -9.473], [-6.5, 5.356, -9.446], [-4.833, 2.656, -9.441], [-7.355, 2.692, -9.449], [-3.981, 5.319, -9.432], [-3.561, 1.757, -9.385], [-0.218, 6.247, -9.376], [-2.715, 6.218, -9.368], [-1.07, 1.79, -9.368], [-1.46, 5.332, -9.355], [-2.326, 2.679, -9.357], [-5.071, 0.009, -8.215], [-6.276, 0.892, -8.216], [-6.321, 4.456, -8.196], [-5.015, 3.552, -8.192], [-7.517, 3.57, -8.186], [-3.816, 4.43, -8.18], [-0.031, 0.002, -8.158], [-3.746, 0.876, -8.164], [-2.492, 3.567, -8.148], [-1.286, 4.443, -8.149], [-1.229, 0.887, -8.15], [-2.546, -0.004, -8.152], [-6.289, 1.784, -6.943], [-5.034, 6.231, -6.944], [-6.291, 5.35, -6.931], [-3.78, 5.339, -6.928], [-5.034, 2.668, -6.923], [0.005, 2.666, -6.922], [-7.552, 6.231, -6.907], [-3.78, 1.775, -6.915], [-1.255, 5.341, -6.905], [-2.518, 6.226, -6.905], [-1.264, 1.786, -6.91], [-2.527, 2.671, -6.903], [-5.038, 3.562, -5.662], [-6.297, 0.9, -5.672], [-6.295, 4.456, -5.67], [-3.779, 4.451, -5.667], [-5.042, 0.004, -5.678], [-7.553, 3.564, -5.668], [-7.553, 0.006, -5.658], [-1.257, 4.456, -5.654], [-3.783, 0.891, -5.659], [-2.518, 0.007, -5.659], [-2.517, 3.565, -5.655], [-1.259, 0.898, -5.655], [-5.037, 2.668, -4.404], [-5.035, 6.237, -4.413], [-6.298, 1.786, -4.403], [-7.554, 2.674, -4.408], [-6.29, 5.347, -4.404], [0.002, 6.232, -4.404], [-3.782, 5.342, -4.407], [-1.263, 5.349, -4.401], [-2.519, 2.67, -4.403], [-2.526, 6.235, -4.408], [-3.778, 1.782, -4.402], [-1.258, 1.784, -4.401], [0.0, 0.0, -3.147], [-1.259, 4.451, -3.147], [0.0, 3.561, -3.147], [-1.259, 0.89, -3.147], [-5.036, 0.0, -3.147], [-6.294, 4.451, -3.147], [-5.036, 3.561, -3.147], [-6.294, 0.89, -3.147], [-2.518, 0.0, -3.147], [-3.777, 4.451, -3.147], [-2.518, 3.561, -3.147], [-3.777, 0.89, -3.147], [-6.294, 1.78, -1.888], [0.0, 6.231, -1.888], [-6.294, 5.341, -1.888], [0.0, 2.67, -1.888], [-3.777, 1.78, -1.888], [-5.036, 6.231, -1.888], [-3.777, 5.341, -1.888], [-5.036, 2.67, -1.888], [-1.259, 1.78, -1.888], [-2.518, 6.231, -1.888], [-1.259, 5.341, -1.888], [-2.518, 2.67, -1.888], [-5.036, 3.561, -0.629], [-6.294, 0.89, -0.629], [-5.036, 0.0, -0.629], [-6.294, 4.451, -0.629], [-2.518, 3.561, -0.629], [-3.777, 0.89, -0.629], [-2.518, 0.0, -0.629], [-3.777, 4.451, -0.629], [0.0, 3.561, -0.629], [-1.259, 0.89, -0.629], [0.0, 0.0, -0.629], [-1.259, 4.451, -0.629], [-3.777, 5.341, 0.629], [-5.036, 2.67, 0.629], [-3.777, 1.78, 0.629], [-5.036, 6.231, 0.629], [-1.259, 5.341, 0.629], [-2.518, 2.67, 0.629], [-1.259, 1.78, 0.629], [-2.518, 6.231, 0.629], [-6.294, 5.341, 0.629], [-7.553, 2.67, 0.629], [-6.294, 1.78, 0.629], [-7.553, 6.231, 0.629], [-2.518, 0.0, 1.888], [-3.777, 4.451, 1.888], [-2.518, 3.561, 1.888], [-3.777, 0.89, 1.888], [0.0, 0.0, 1.888], [-1.259, 4.451, 1.888], [0.0, 3.561, 1.888], [-1.259, 0.89, 1.888], [-5.036, 0.0, 1.888], [-6.294, 4.451, 1.888], [-5.036, 3.561, 1.888], [-6.294, 0.89, 1.888], [-1.259, 1.78, 3.147], [-2.518, 6.231, 3.147], [-1.259, 5.341, 3.147], [-2.518, 2.67, 3.147], [-6.294, 1.78, 3.147], [-7.553, 6.231, 3.147], [-6.294, 5.341, 3.147], [-7.553, 2.67, 3.147], [-3.777, 1.78, 3.147], [-5.036, 6.231, 3.147], [-3.777, 5.341, 3.147], [-5.036, 2.67, 3.147], [-3.776, 0.893, 4.377], [-5.042, 0.013, 4.374], [-3.772, 4.433, 4.376], [-2.514, 0.013, 4.4], [-5.045, 3.56, 4.383], [-6.304, 4.443, 4.403], [-6.308, 0.902, 4.412], [-2.502, 3.545, 4.409], [-1.257, 4.449, 4.422], [-0.002, 7.126, 4.432], [-1.25, 0.895, 4.452], [-0.008, 3.555, 4.456], [-5.024, 6.239, 5.592], [-3.791, 5.34, 5.593], [-2.527, 6.245, 5.629], [-3.768, 1.784, 5.622], [-5.049, 2.67, 5.632], [-6.281, 5.332, 5.647], [-1.29, 5.362, 5.677], [-2.515, 2.652, 5.69], [-6.302, 1.793, 5.697], [-7.531, 6.21, 5.709], [-1.241, 1.778, 5.789], [-0.019, 2.68, 5.8], [-4.978, 0.012, 6.807], [-3.823, 4.45, 6.814], [-3.737, 0.903, 6.84], [-2.527, 7.089, 6.888], [-5.071, 3.541, 6.873], [-2.592, 3.559, 6.898], [-6.226, 0.869, 6.916], [-6.281, 4.481, 6.922], [-1.388, 4.512, 6.943], [-7.452, 7.065, 7.007], [-1.202, 0.742, 7.132], [-0.063, 3.759, 7.143], [-4.941, 6.24, 7.957], [-3.864, 5.346, 8.004], [-3.775, 1.823, 8.037], [-2.7, 6.198, 8.069], [-6.088, 5.43, 8.057], [-5.056, 2.561, 8.088], [-1.71, 5.265, 8.156], [-6.054, 1.579, 8.162], [-2.842, 2.86, 8.174], [-7.127, 6.296, 8.286], [-1.184, 1.112, 8.519], [-0.085, 3.563, 8.565], [-7.307, 2.052, 9.758], [-0.668, 5.099, 9.869], [-3.846, 3.83, 9.864], [-2.646, 0.916, 9.875], [-5.592, 6.646, 10.055], [-3.002, 5.802, 11.443], [-4.882, 1.786, 11.463], [-6.106, 4.275, 11.483], [-1.827, 3.038, 11.54], [-0.424, 0.133, 11.656], [-5.535, 6.565, 13.115], [-7.054, 2.288, 13.11], [-2.601, 0.88, 13.119], [-4.005, 3.763, 13.148], [-0.953, 5.115, 13.16], [-0.255, 0.164, 15.135], [-6.279, 4.437, 15.169], [-4.811, 1.587, 15.157], [-3.268, 5.874, 15.161], [-1.754, 3.0, 15.148], [-2.539, 0.888, 16.758], [-1.004, 5.142, 16.778], [-7.064, 2.294, 16.805], [-5.545, 6.586, 16.813], [-4.008, 3.72, 16.741], [-0.262, 0.162, 18.384], [-6.275, 4.428, 18.392], [-4.773, 1.589, 18.413], [-3.273, 5.863, 18.41], [-1.784, 3.014, 18.399]]}, "structure_relaxed_in_r2scan": {"lattice_angstrom": [[0.0, 7.121, 0.0], [-7.553, 0.0, 0.0], [1.677, -0.285, 36.22]], "species": ["Hf", "Hf", "Hf", "Hf", "Hf", "Cu", "Cu", "Cu", "Cu", "Cu", "Hf", "Hf", "Hf", "Hf", "Hf", "N", "N", "N", "N", "N", "N", "N", "N", "N", "N", "N", "N", "C", "C", "C", "C", "C", "C", "C", "C", "C", "C", "C", "C", "C", "C", "C", "C", "C", "C", "C", "C", "C", "C", "C", "C", "C", "C", "C", "C", "C", "C", "C", "C", "C", "C", "C", "C", "C", "C", "C", "C", "C", "C", "C", "C", "C", "C", "C", "C", "C", "C", "C", "C", "C", "C", "C", "C", "C", "C", "C", "C", "C", "C", "C", "C", "C", "C", "C", "C", "C", "C", "C", "C", "C", "C", "C", "C", "C", "C", "C", "C", "C", "C", "C", "C", "C", "C", "C", "C", "C", "C", "C", "C", "C", "C", "C", "C", "C", "C", "C", "C", "C", "C", "C", "C", "C", "C", "C", "C", "C", "C", "C", "C", "C", "C", "C", "C", "C", "C", "C", "C", "C", "C", "C", "C", "C", "C", "C", "C", "C", "C", "C", "C", "C", "C", "C", "C", "C", "C", "C", "C", "C", "C", "C", "C", "C", "C", "C", "C", "C", "C", "C", "C", "C", "C", "C", "C", "C", "C", "C", "C", "C", "C", "C", "C", "C", "C", "C", "C", "N", "N", "N", "N", "N", "N", "N", "N", "N", "N", "N", "N", "Hf", "Hf", "Hf", "Hf", "Hf", "Cu", "Cu", "Cu", "Cu", "Cu", "Hf", "Hf", "Hf", "Hf", "Hf", "Hf", "Hf", "Hf", "Hf", "Hf", "Cu", "Cu", "Cu", "Cu", "Cu", "Hf", "Hf", "Hf", "Hf", "Hf"], "cartesian_positions_angstrom": [[-2.616, 5.432, -15.65], [-1.138, 2.574, -15.661], [-7.165, 6.821, -15.606], [-5.651, 3.996, -15.616], [-4.13, 1.182, -15.584], [-4.777, 6.182, -14.102], [-6.556, 1.81, -14.102], [-0.5, 4.666, -14.043], [-3.247, 3.353, -14.038], [-1.836, 0.44, -13.981], [-5.653, 4.01, -12.465], [-4.446, 1.471, -12.275], [-6.883, 6.545, -12.285], [-2.753, 5.408, -12.262], [-1.005, 2.644, -12.251], [-5.849, 1.1, -10.741], [-5.477, 6.909, -10.745], [-7.201, 3.43, -10.75], [-4.124, 4.574, -10.758], [-6.724, 4.745, -10.743], [-4.592, 3.254, -10.741], [-2.871, 6.842, -10.637], [-0.895, 1.164, -10.643], [-3.234, 0.989, -10.624], [-0.54, 7.015, -10.63], [-1.679, 4.638, -10.646], [-2.098, 3.36, -10.635], [-6.118, 1.779, -9.462], [-5.205, 6.226, -9.464], [-6.48, 5.369, -9.454], [-4.846, 2.637, -9.449], [-7.347, 2.709, -9.45], [-3.974, 5.294, -9.458], [-3.559, 1.74, -9.389], [-0.212, 6.268, -9.394], [-2.693, 6.188, -9.38], [-1.076, 1.811, -9.382], [-1.426, 5.322, -9.385], [-2.34, 2.68, -9.381], [-5.05, -0.006, -8.201], [-6.264, 0.88, -8.202], [-6.318, 4.454, -8.199], [-5.007, 3.55, -8.198], [-7.514, 3.567, -8.187], [-3.812, 4.435, -8.187], [-0.032, 0.014, -8.166], [-3.74, 0.874, -8.163], [-2.495, 3.566, -8.163], [-1.272, 4.44, -8.164], [-1.233, 0.896, -8.16], [-2.542, -0.015, -8.158], [-6.293, 1.776, -6.935], [-5.037, 6.228, -6.928], [-6.294, 5.343, -6.932], [-3.78, 5.34, -6.932], [-5.035, 2.661, -6.933], [0.007, 2.67, -6.928], [-7.551, 6.236, -6.919], [-3.773, 1.775, -6.916], [-1.251, 5.337, -6.914], [-2.513, 6.22, -6.914], [-1.256, 1.785, -6.918], [-2.518, 2.67, -6.913], [-5.031, 3.557, -5.672], [-6.29, 0.888, -5.669], [-6.288, 4.447, -5.669], [-3.778, 4.454, -5.669], [-5.033, 0.001, -5.668], [-7.548, 3.559, -5.668], [-7.552, 0.004, -5.663], [-1.256, 4.447, -5.66], [-3.774, 0.887, -5.659], [-2.513, -0.005, -5.662], [-2.521, 3.561, -5.66], [-1.26, 0.896, -5.66], [-5.036, 2.671, -4.409], [-5.035, 6.232, -4.409], [-6.291, 1.779, -4.409], [-7.549, 2.669, -4.406], [-6.293, 5.341, -4.41], [0.002, 6.233, -4.405], [-3.776, 5.342, -4.406], [-1.255, 5.338, -4.404], [-2.517, 2.671, -4.403], [-2.513, 6.23, -4.404], [-3.776, 1.782, -4.404], [-1.258, 1.783, -4.402], [0.0, 0.0, -3.147], [-1.259, 4.451, -3.147], [0.0, 3.561, -3.147], [-1.259, 0.89, -3.147], [-5.036, 0.0, -3.147], [-6.294, 4.451, -3.147], [-5.036, 3.561, -3.147], [-6.294, 0.89, -3.147], [-2.518, 0.0, -3.147], [-3.777, 4.451, -3.147], [-2.518, 3.561, -3.147], [-3.777, 0.89, -3.147], [-6.294, 1.78, -1.888], [0.0, 6.231, -1.888], [-6.294, 5.341, -1.888], [0.0, 2.67, -1.888], [-3.777, 1.78, -1.888], [-5.036, 6.231, -1.888], [-3.777, 5.341, -1.888], [-5.036, 2.67, -1.888], [-1.259, 1.78, -1.888], [-2.518, 6.231, -1.888], [-1.259, 5.341, -1.888], [-2.518, 2.67, -1.888], [-5.036, 3.561, -0.629], [-6.294, 0.89, -0.629], [-5.036, 0.0, -0.629], [-6.294, 4.451, -0.629], [-2.518, 3.561, -0.629], [-3.777, 0.89, -0.629], [-2.518, 0.0, -0.629], [-3.777, 4.451, -0.629], [0.0, 3.561, -0.629], [-1.259, 0.89, -0.629], [0.0, 0.0, -0.629], [-1.259, 4.451, -0.629], [-3.777, 5.341, 0.629], [-5.036, 2.67, 0.629], [-3.777, 1.78, 0.629], [-5.036, 6.231, 0.629], [-1.259, 5.341, 0.629], [-2.518, 2.67, 0.629], [-1.259, 1.78, 0.629], [-2.518, 6.231, 0.629], [-6.294, 5.341, 0.629], [-7.553, 2.67, 0.629], [-6.294, 1.78, 0.629], [-7.553, 6.231, 0.629], [-2.518, 0.0, 1.888], [-3.777, 4.451, 1.888], [-2.518, 3.561, 1.888], [-3.777, 0.89, 1.888], [0.0, 0.0, 1.888], [-1.259, 4.451, 1.888], [0.0, 3.561, 1.888], [-1.259, 0.89, 1.888], [-5.036, 0.0, 1.888], [-6.294, 4.451, 1.888], [-5.036, 3.561, 1.888], [-6.294, 0.89, 1.888], [-1.259, 1.78, 3.147], [-2.518, 6.231, 3.147], [-1.259, 5.341, 3.147], [-2.518, 2.67, 3.147], [-6.294, 1.78, 3.147], [-7.553, 6.231, 3.147], [-6.294, 5.341, 3.147], [-7.553, 2.67, 3.147], [-3.777, 1.78, 3.147], [-5.036, 6.231, 3.147], [-3.777, 5.341, 3.147], [-5.036, 2.67, 3.147], [-3.772, 0.896, 4.385], [-5.038, 0.014, 4.375], [-3.774, 4.439, 4.375], [-2.513, 0.008, 4.398], [-5.041, 3.555, 4.392], [-6.299, 4.445, 4.404], [-6.307, 0.898, 4.412], [-2.506, 3.549, 4.409], [-1.255, 4.451, 4.422], [-0.002, 7.12, 4.437], [-1.251, 0.896, 4.453], [-0.005, 3.556, 4.452], [-5.019, 6.242, 5.589], [-3.792, 5.342, 5.585], [-2.522, 6.236, 5.625], [-3.766, 1.786, 5.625], [-5.054, 2.661, 5.64], [-6.278, 5.34, 5.642], [-1.28, 5.356, 5.672], [-2.511, 2.652, 5.681], [-6.305, 1.786, 5.697], [-7.533, 6.215, 5.713], [-1.24, 1.773, 5.789], [-0.017, 2.677, 5.797], [-4.971, 0.005, 6.813], [-3.823, 4.452, 6.802], [-3.726, 0.905, 6.851], [-2.519, 7.076, 6.89], [-5.07, 3.533, 6.876], [-2.594, 3.568, 6.888], [-6.22, 0.876, 6.932], [-6.279, 4.491, 6.915], [-1.381, 4.511, 6.942], [-7.443, 7.069, 7.023], [-1.208, 0.728, 7.169], [-0.059, 3.756, 7.161], [-4.929, 6.225, 7.96], [-3.849, 5.342, 7.986], [-3.735, 1.82, 8.047], [-2.699, 6.181, 8.058], [-6.075, 5.41, 8.057], [-5.029, 2.564, 8.096], [-1.694, 5.252, 8.155], [-6.046, 1.597, 8.178], [-2.8, 2.877, 8.149], [-7.094, 6.309, 8.301], [-1.224, 1.053, 8.552], [-0.072, 3.559, 8.568], [-7.426, 2.026, 9.76], [-0.601, 5.132, 9.866], [-3.801, 3.833, 9.904], [-2.739, 0.776, 9.933], [-5.518, 6.69, 10.082], [-2.903, 5.715, 11.494], [-4.877, 1.821, 11.502], [-6.082, 4.342, 11.623], [-1.812, 3.095, 11.606], [-0.265, 0.093, 11.779], [-5.458, 6.58, 13.241], [-6.99, 2.296, 13.179], [-2.496, 0.859, 13.208], [-3.976, 3.737, 13.263], [-0.928, 5.11, 13.255], [-0.196, 0.163, 15.209], [-6.252, 4.436, 15.254], [-4.752, 1.581, 15.262], [-3.206, 5.864, 15.268], [-1.688, 2.976, 15.242], [-2.475, 0.861, 16.915], [-0.963, 5.144, 16.892], [-6.98, 2.284, 16.944], [-5.479, 6.583, 16.932], [-3.965, 3.709, 16.866], [-0.212, 0.152, 18.574], [-6.233, 4.432, 18.581], [-4.708, 1.579, 18.609], [-3.228, 5.851, 18.61], [-1.719, 3.009, 18.583]]}}], "run_times": ["structure search with the learned potential PET-MAD, 2 runs (147 to 237 atoms): 886 to 1,546 s each on 16 vCPUs (AMD EPYC).", "r²SCAN relaxation in our DFT code (237 atoms): 1,137 s on 16 vCPUs (AMD EPYC).", "r²SCAN single point in our DFT code (237 atoms): 1,532 s on 16 vCPUs (AMD EPYC)."]}